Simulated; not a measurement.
{"formula": "Cs2WBr2F4", "space_group": "I4/mmm", "property": "magnetic ground state among collinear orders", "method": {"name": "r²SCAN+U+rVV10 (U = 3 eV on W)", "program": "dft", "known_error": "On oxides and halides with a U in our tests, it told rightly whether a magnet has a net moment or is an antiferromagnet in 158 of 184, missed measured ordered moments by 0.3 μB on average, and gave an order to 10 of 11 that really have none. Its competing phases and elements may have used any of our builds. Put on one zero, their energies agreed within 0.13 meV per atom in nine of ten, but about one magnetic run in fifty ended in another state."}, "notes": ["The moments are spins alone, and a site's is that within a sphere whose radius is about 0.4 of its atom's shortest bond. That holds only a third to three quarters of a 4d or 5d ion's spin.", "The values with spin–orbit coupling rest on a further run, with no atom moved and the spins started along c. All the others leave it out.", "The magnetic orders were compared without spin–orbit coupling, which is strong on W, and can change which is lowest."], "caution": "Some of these results are doubtful; see the notes after them.", "values": {"magnetic_order": "antiferromagnetic", "kind_of_order_is_decided_in_this_method": true, "net_moment_μB_per_formula_unit": 0.0, "site_moments_μB": {"W": [0.89, -0.89], "F": [0.03, -0.03]}, "with_spin_orbit": {"sizes_of_spin_moments_μB": {"W": 0.87}}, "without_it_on_the_same_k_points": {"sizes_of_spin_moments_μB": {"W": 0.89}}, "list_of_orders": [{"order": "the ground state's order (spins opposed in all of the W–W pairs at 6.68 Å and none at 7.14 Å)", "energy_meV_per_magnetic_atom": -1.0}, {"order": "spins opposed in half of the W–W pairs at 6.68 Å and half at 7.14 Å", "energy_meV_per_magnetic_atom": -1.0}, {"order": "spins opposed in half of the W–W pairs at 6.68 Å and all at 7.14 Å", "energy_meV_per_magnetic_atom": -0.5}, {"order": "parallel spins", "energy_meV_per_magnetic_atom": 0}]}, "structure": {"cell": {"a": 7.135, "c": 8.743}, "sites": [["Cs", "4d", 0, 0.5, 0.25], ["W", "2a", 0, 0, 0], ["Br", "4e", 0, 0, 0.2956], ["F", "8h", 0.1935, 0.1935, 0]], "relaxed_in": "r²SCAN+U+rVV10 (U = 3 eV on W)", "starting_structure": "a calculated one from the Alexandria database"}, "ground_state": {"method": "r²SCAN+U+rVV10", "program": "dft", "energy_above_hull_meV_per_atom": 0}, "notes_on_the_results": {"notes": ["By their coarse meshes of k-points, the list's energies can be several meV off.", "Spins are opposed in all of the W–W pairs at 6.68 Å and in none at 7.14 Å. The spins form alternating (001) layers, 4.4 Å apart. With its spins parallel, the net moment is 2.00 μB per formula unit, which counts the spin outside the spheres too.", "This is the lowest state found from nine collinear starts. The list's distances and energies, per W, are from rougher runs with fewer k-points, on the structure relaxed from parallel spins. With the full k-points, and relaxed only where that promised a gain, this state lies 1.0 meV per W below parallel spins. Relaxing this order promised next to no gain, so its structure is the one to which the parallel start relaxed. The list leaves out the state without moments, which lies at +2046.", "The electrons with a U may settle in several states, and this is the lowest that a search found in this cell.", "The gap in r²SCAN+U+rVV10 may be too narrow, but a U on Mo or W can also open a gap in a crystal that is really a metal."]}}